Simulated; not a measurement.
{"formula": "Mg2Ru5P3", "space_group": "Cmc2_1", "property": "orbital make-up of the electronic states", "method": {"name": "r²SCAN, with Löwdin's projections of the states", "program": "our DFT code", "known_error": "In our tests on 61 crystals, our DFT code and VASP agreed within 0.05 eV on a centre and 1 point on a share nine times in ten, but another choice of orbitals often changes a share by 10 to 60% of itself, and typically moves a centre by 0.1 eV, or by 0.3 for an early metal's d and 0.7 for a metal's p."}, "notes": ["Our DFT code projects the states on free atoms' orbitals, made orthogonal by Löwdin's method, and our own script averages over energy, so counts and shares are approximate.", "A shell's centre is the mean energy of the middle 80% of its filled states, over all its element's atoms, and its marks are the means around their 10% and 90% points. Its count includes its share of the bonds, so a formally empty shell has one too.", "Energies are from the Fermi level, and states are counted down to −12 eV, or −17 for P 3p. A shell may have gaps between its marks, so its centre is a mean and needn't be a level. Weight in a distant band can pull a mark far out, and the centre too.", "Densities of states are of both spins, and are converged to about 5%, except beside narrow peaks and in dips. Those at the Fermi level are averaged over about 0.1 eV, so beside a steep edge they take in its tail.", "The rest of the states lies in shells that aren't named, such as most elements' outer s, or in no orbital, as between the atoms. Most metals' empty p shells aren't projected on, so their neighbours' counts and shares take in part of that weight."], "values": {"filled_shells": {"Ru 4d": {"electrons_per_atom": 7.4, "centre_eV": -2.74, "lower_mark_eV": -5.8, "upper_mark_eV": -0.7}, "P 3p": {"electrons_per_atom": 3.5, "centre_eV": -5.48, "lower_mark_eV": -7.1, "upper_mark_eV": -2.3}}, "states_at_the_fermi_level_per_eV_per_atom": 0.37, "mean_states_per_eV_per_atom_in_ranges_from_the_fermi_level": {"−1.5 to 0 eV": 0.82, "−0.3 to 0 eV": 0.47, "0 to 0.3 eV": 0.37, "0 to 1.5 eV": 0.42}, "shares_at_the_fermi_level_percent": {"Ru 4d": 79, "P 3p": 9, "the rest": 12}, "states_at_the_fermi_level_per_eV_per_atom_of_its_element": {"Ru 4d": 0.58, "P 3p": 0.11}}, "structure": {"cell": {"a": 3.888, "b": 23.279, "c": 6.085}, "sites": [["Mg", "4a", 0, 0.0215, 0], ["Mg", "4a", 0, 0.3273, 0.0187], ["Ru", "4a", 0, 0.0941, 0.3649], ["Ru", "4a", 0, 0.2046, 0.8092], ["Ru", "4a", 0, 0.2073, 0.2469], ["Ru", "4a", 0, 0.3714, 0.5305], ["Ru", "4a", 0, 0.446, 0.1636], ["P", "4a", 0, 0.1078, 0.7522], ["P", "4a", 0, 0.273, 0.53], ["P", "4a", 0, 0.456, 0.7841]], "relaxed_in": "r²SCAN", "starting_structure": "a calculated one from the Alexandria database"}, "ground_state": {"method": "r²SCAN", "program": "our DFT code", "energy_above_hull_meV_per_atom": 41, "magnetic_order": "none"}, "notes_on_the_results": {"notes": ["Within 1.5 eV of the Fermi level the density of states, per eV and atom and averaged over about 0.1 eV, is highest (1.06) at −1.35 eV. Within 1.5 eV of the Fermi level it is lowest (0.29) at +1.05 eV."]}, "run_times": {"this_property": ["Our DFT code, r²SCAN single point with density of states (20 atoms, 486 k-points, 3,179-point k-mesh for the density of states): 5.4 min on 16 vCPUs (Intel Xeon)."]}}